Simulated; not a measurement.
{"formula": "ScNbO4", "space_group": "P2/c", "property": "elastic stiffness", "method": {"name": "r²SCAN, from the stresses under strains of about 1% with the atoms relaxed, at 0 K", "program": "dft", "known_error": "In our tests of r²SCAN on semiconductors and insulators without moments, the bulk modulus was typically 6% from the measured one (167 crystals), and the shear modulus 4%, mostly too high (57)."}, "notes": ["The constants are the independent ones, in Voigt's notation, with x along a and y in the plane of a and b.", "The first three moduli are a polycrystal's, as Hill's means of Reuss's and Voigt's bounds, and they give the sound speeds and the Debye temperature. The hydrostatic bulk modulus is a single crystal's, in the limit of zero pressure. The minimum conductivity is Cahill's estimate of what vibrations alone would carry in the same solid fully disordered, at high temperature, and isn't the crystal's.", "An elastically stable crystal can still have unstable vibrations.", "The remaining notes are on the crystal's structure and ground state.", "In a wide-gap oxide of Ti, V, Nb, Ta, Mo or W, the gap in r²SCAN is typically 0 to 15% below the measured edge of absorption, by our tests."], "structure": {"cell": {"a": 4.822, "b": 5.688, "c": 5.092, "beta": 91.07}, "sites": [["Sc", "2e", 0, 0.1824, 0.25], ["Nb", "2f", 0.5, 0.6839, 0.25], ["O", "4g", 0.2361, 0.1144, 0.5927], ["O", "4g", 0.2815, 0.3938, 0.0622]], "relaxed_in": "r²SCAN", "starting_structure": "a calculated one from the Materials Project"}, "values": {"bulk_modulus_GPa": 180, "shear_modulus_GPa": 69.0, "young_modulus_GPa": 184, "poisson_ratio": 0.33, "elastically_stable": true, "elastic_constants_GPa": {"C11": 291, "C12": 148, "C13": 157, "C22": 241, "C23": 97.2, "C33": 309, "C44": 64.1, "C55": 97.2, "C66": 62.8, "C15": 1.1, "C25": -20.5, "C35": 18.4, "C46": -24.8}, "density_g_per_cm3": 4.8, "hydrostatic_bulk_modulus_GPa": 177, "bulk_modulus_bounds_GPa": [177, 183], "shear_modulus_bounds_GPa": [64.0, 74.1], "universal_anisotropy_index": 0.82, "bulk_over_shear_modulus": 2.61, "young_moduli_along_x_y_z_GPa": [165, 159, 219], "linear_compressibilities_along_x_y_z_per_TPa": [1.03, 2.8, 1.82], "longitudinal_sound_speed_km_per_s": 7.53, "transverse_sound_speed_km_per_s": 3.79, "mean_sound_speed_km_per_s": 4.25, "debye_temperature_K": 559, "minimum_lattice_thermal_conductivity_W_per_m_K": 1.6}, "ground_state": {"method": "r²SCAN", "program": "dft", "energy_above_hull_meV_per_atom": 0, "magnetic_order": "none"}, "run_times": {"this_property": ["r²SCAN relaxation in a fixed cell for the elastic constants, 9 runs (12 atoms, 150 k-points): from 14 s (5 steps) to 43 s (8 steps) on 16 vCPUs (AMD EPYC), summing to 4.5 min."]}}